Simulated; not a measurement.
{"material": "amorphous Si₀.₆Y₀.₄O₁.₈ on 3C-SiC", "family": "amorphous insulators on silicon, germanium and other cubic channels", "design": {"channel": "3C-SiC", "host": "Si", "guest": "Y", "share": 0.4, "nitrogen": 0}, "what": "one periodic stack of amorphous Si₀.₆Y₀.₄O₁.₈ and 3C-SiC(001), with two interfaces", "formula": "Y12C60O74Si88", "method": "A stack is periodic, with two abrupt interfaces on 3C-SiC(001), and has no native oxide, interlayer, hydrogen or fixed charge. Both of the channel's faces end in Si. The insulator has just enough extra anions to take the electrons of the faces' cut bonds. The insulator was melted and quenched between the faces by the learned potential PET-MAD, with every mass set to 25 u, under restraints that keep the channel whole, its back bonds free of anions, the anions apart and the film unpolarised. Then r²SCAN relaxed it for up to about eight steps at one k-point, with the channel's inner planes held, and lined up the two sides by the potentials at their atoms. The insulator's edges are medians over 6 cells of the glass alone, which PET-MAD quenched and r²SCAN relaxed. They are from PBE0 with 1/ε∞ of exact exchange, in one snapshot of PET-MAD's zero-point and 300 K vibrations. The channel's edges are HSE06's at r²SCAN's lattice, with the valence edge raised as spin–orbit coupling raises r²SCAN's. The code is our DFT code, but for the channel's lattice and spin–orbit shift and the glass's ε∞, which are VASP's.", "check_against_measurements": {"summary": "This method failed its check, against internal photoemission from one group on 12 channels and photoemission from seven groups on silicon. Between channels, a change in the insulator's conduction edge over the channel's valence edge was 0.68 eV off (root mean square), where 0.5 was allowed and predicting no change gives 0.70. A change of insulator was 0.69 eV off for electrons, against 0.64, and 0.87 for holes, against 0.92. Without silica, both were about twice as far off as predicting no change. Against internal photoemission, the conduction edges of insulators other than silica lay 0.5 eV too low on silicon, on average, and 0.5 eV too high on germanium. Barriers for holes were 0.7 eV too high on average, and Al₂O₃'s and HfO₂'s on silicon 0.9 to 2.3 eV too high. Nine of the alloy channels weren't compared, SiGe among them. The channel's gap, which the barrier for electrons subtracts, is unchecked, as are the density, the permittivity and the bonds.", "properties": {}}, "caveats": ["The potential feels no long-range field, and it sets where the ions near the interface end up, and so the interface's dipole. Melting eight pairs again in r²SCAN moved their mean barriers by up to 0.7 eV, and the standard errors leave that out.", "A stack has a gap if r²SCAN gives it over 0.3 eV at its one k-point. The others are averaged in, and the mean is unsound if they are the majority.", "By our own rule, a cell is partly crystallised if its cations' strongest Bragg peak is over half a perfect crystal's. Glassy ones have 0.15 to 0.4 of it, and some lie between.", "The hybrid's gaps of these glasses can miss those of real films by about 2 eV either way. Silica's is 9.9 eV against a measured 8.9 (Afanas'ev and Stesmans, 2000)."], "against_photoemission": "This very pair wasn't compared. In the check's SiO₂ on 3C-SiC, the insulator's conduction edge over the channel's valence edge is within 0.1 eV of one group's measured value, and the barrier for holes is 1.09 eV above what follows from that group's gap of the insulator. This design may miss by another amount.", "this_stack": {"electron_barrier_ev": 1.918, "hole_barrier_ev": 3.47, "r2scan_gap_at_one_k_point_ev": 2.334}, "mean_of_all_stacks": {"electron_barrier_ev": 3.147, "hole_barrier_ev": 2.241, "percent_with_a_gap": 100.0}, "partly_crystallised": false, "strongest_bragg_peak_of_the_cations": 0.277, "mean_atom_of_the_channel_faces": {"bonds_to_insulator_anions": 2.0, "bonds_to_insulator_cations": 0.0, "bonds_along_the_face": 0.0, "share_with_under_four_bonds": 0.0}, "largest_force_left_ev_angstrom": 0.2, "quench_ps": 14.1, "structure_from_learned_potential": {"lattice_angstrom": [[8.708, 4.354, 0.0], [-4.354, 8.708, 0.0], [0.0, 0.0, 32.246]], "sites_fractional": [["Si", 0.981, 0.9933, 0.4024], ["Si", 0.2582, 0.1071, 0.4112], ["Si", 0.1709, 0.4012, 0.4083], ["Si", 0.538, 0.5074, 0.4099], ["Si", 0.3997, 0.8038, 0.4051], ["Si", 0.6943, 0.8985, 0.4041], ["Si", 0.6238, 0.198, 0.4099], ["Si", 0.8988, 0.2991, 0.4004], ["Si", 0.8195, 0.6061, 0.4023], ["Si", 0.1049, 0.7028, 0.4036], ["C", 0.2412, 0.2556, 0.3736], ["C", 0.3451, 0.9595, 0.3751], ["C", 0.4541, 0.6467, 0.3745], ["C", 0.5543, 0.3488, 0.3759], ["C", 0.6496, 0.0512, 0.3717], ["C", 0.7526, 0.7517, 0.3704], ["C", 0.8543, 0.4527, 0.3689], ["C", 0.9452, 0.1466, 0.3689], ["C", 0.047, 0.8483, 0.3701], ["C", 0.1494, 0.55, 0.3713], ["Si", 0.0982, 0.2003, 0.3372], ["Si", 0.1996, 0.9022, 0.3384], ["Si", 0.303, 0.5971, 0.3389], ["Si", 0.3991, 0.3008, 0.3408], ["Si", 0.4965, 0.0043, 0.3394], ["Si", 0.6009, 0.6996, 0.338], ["Si", 0.6999, 0.4, 0.3378], ["Si", 0.7961, 0.0985, 0.3366], ["Si", 0.8998, 0.8, 0.3365], ["Si", 0.0028, 0.5011, 0.3363], ["C", 0.15, 0.05, 0.3038], ["C", 0.45, 0.15, 0.3038], ["C", 0.35, 0.45, 0.3038], ["C", 0.65, 0.55, 0.3038], ["C", 0.55, 0.85, 0.3038], ["C", 0.85, 0.95, 0.3038], ["C", 0.75, 0.25, 0.3038], ["C", 0.05, 0.35, 0.3038], ["C", 0.95, 0.65, 0.3038], ["C", 0.25, 0.75, 0.3038], ["Si", 0.0, 0.0, 0.2701], ["Si", 0.3, 0.1, 0.2701], ["Si", 0.2, 0.4, 0.2701], ["Si", 0.5, 0.5, 0.2701], ["Si", 0.4, 0.8, 0.2701], ["Si", 0.7, 0.9, 0.2701], ["Si", 0.6, 0.2, 0.2701], ["Si", 0.9, 0.3, 0.2701], ["Si", 0.8, 0.6, 0.2701], ["Si", 0.1, 0.7, 0.2701], ["C", 0.25, 0.25, 0.2363], ["C", 0.35, 0.95, 0.2363], ["C", 0.45, 0.65, 0.2363], ["C", 0.55, 0.35, 0.2363], ["C", 0.65, 0.05, 0.2363], ["C", 0.75, 0.75, 0.2363], ["C", 0.85, 0.45, 0.2363], ["C", 0.95, 0.15, 0.2363], ["C", 0.05, 0.85, 0.2363], ["C", 0.15, 0.55, 0.2363], ["Si", 0.1, 0.2, 0.2025], ["Si", 0.2, 0.9, 0.2025], ["Si", 0.3, 0.6, 0.2025], ["Si", 0.4, 0.3, 0.2025], ["Si", 0.5, 1.0, 0.2025], ["Si", 0.6, 0.7, 0.2025], ["Si", 0.7, 0.4, 0.2025], ["Si", 0.8, 0.1, 0.2025], ["Si", 0.9, 0.8, 0.2025], ["Si", 1.0, 0.5, 0.2025], ["C", 0.15, 0.05, 0.1688], ["C", 0.45, 0.15, 0.1688], ["C", 0.35, 0.45, 0.1688], ["C", 0.65, 0.55, 0.1688], ["C", 0.55, 0.85, 0.1688], ["C", 0.85, 0.95, 0.1688], ["C", 0.75, 0.25, 0.1688], ["C", 0.05, 0.35, 0.1688], ["C", 0.95, 0.65, 0.1688], ["C", 0.25, 0.75, 0.1688], ["Si", 0.0, 0.0, 0.135], ["Si", 0.3, 0.1, 0.135], ["Si", 0.2, 0.4, 0.135], ["Si", 0.5, 0.5, 0.135], ["Si", 0.4, 0.8, 0.135], ["Si", 0.7, 0.9, 0.135], ["Si", 0.6, 0.2, 0.135], ["Si", 0.9, 0.3, 0.135], ["Si", 0.8, 0.6, 0.135], ["Si", 0.1, 0.7, 0.135], ["C", 0.25, 0.25, 0.1013], ["C", 0.35, 0.95, 0.1013], ["C", 0.45, 0.65, 0.1013], ["C", 0.55, 0.35, 0.1013], ["C", 0.65, 0.05, 0.1013], ["C", 0.75, 0.75, 0.1013], ["C", 0.85, 0.45, 0.1013], ["C", 0.95, 0.15, 0.1013], ["C", 0.05, 0.85, 0.1013], ["C", 0.15, 0.55, 0.1013], ["Si", 0.0996, 0.2004, 0.0682], ["Si", 0.2044, 0.9011, 0.0668], ["Si", 0.3013, 0.6016, 0.068], ["Si", 0.3987, 0.2981, 0.0679], ["Si", 0.4961, 0.999, 0.0671], ["Si", 0.6004, 0.6994, 0.069], ["Si", 0.7045, 0.4007, 0.0669], ["Si", 0.8015, 0.1022, 0.0676], ["Si", 0.8989, 0.7986, 0.0678], ["Si", 0.9957, 0.499, 0.0666], ["C", 0.151, 0.0522, 0.0345], ["C", 0.4443, 0.1484, 0.0317], ["C", 0.3497, 0.4496, 0.0357], ["C", 0.6503, 0.551, 0.0348], ["C", 0.5512, 0.8474, 0.0358], ["C", 0.8509, 0.9505, 0.0358], ["C", 0.7562, 0.2538, 0.0311], ["C", 0.049, 0.3487, 0.0336], ["C", 0.9443, 0.6479, 0.0316], ["C", 0.2568, 0.7517, 0.0318], ["Si", 0.0039, 0.9874, 0.0029], ["Si", 0.281, 0.1246, 0.9974], ["Si", 0.1969, 0.4134, 0.0026], ["Si", 0.5031, 0.487, 0.0035], ["Si", 0.4222, 0.774, 0.9987], ["Si", 0.6967, 0.9126, 0.0036], ["Si", 0.6004, 0.1993, 0.0016], ["Si", 0.9196, 0.276, 0.9956], ["Si", 0.7805, 0.6253, 0.9976], ["Si", 0.1008, 0.7003, 0.0014], ["O", 0.6446, 0.2852, 0.6313], ["O", 0.2754, 0.4974, 0.8282], ["Si", 0.3756, 0.9608, 0.9244], ["Y", 0.844, 0.2568, 0.6666], ["Si", 0.2712, 0.3771, 0.5683], ["O", 0.2462, 0.2779, 0.9766], ["O", 0.9792, 0.9629, 0.5712], ["Y", 0.4254, 0.1942, 0.6205], ["O", 0.686, 0.561, 0.4293], ["O", 0.4011, 0.935, 0.508], ["O", 0.0672, 0.8668, 0.8393], ["O", 0.863, 0.5271, 0.8821], ["O", 0.04, 0.6319, 0.8058], ["O", 0.1725, 0.614, 0.6456], ["O", 0.3487, 0.1578, 0.6879], ["O", 0.1898, 0.612, 0.7293], ["Si", 0.3398, 0.5067, 0.4824], ["O", 0.9378, 0.3662, 0.9535], ["O", 0.5356, 0.4974, 0.8518], ["O", 0.7036, 0.5364, 0.6768], ["Y", 0.5749, 0.5417, 0.6164], ["O", 0.4847, 0.8137, 0.7215], ["O", 0.468, 0.0837, 0.9074], ["Si", 0.3632, 0.7965, 0.5296], ["O", 0.128, 0.4604, 0.5779], ["O", 0.3154, 0.8545, 0.8917], ["O", 0.7098, 0.9367, 0.5789], ["O", 0.8547, 0.0379, 0.6427], ["O", 0.2035, 0.3841, 0.6864], ["O", 0.654, 0.0565, 0.9791], ["Si", 0.2479, 0.5413, 0.6845], ["O", 0.9327, 0.3289, 0.7862], ["O", 0.7307, 0.262, 0.7278], ["Si", 0.8237, 0.4341, 0.9212], ["O", 0.7022, 0.4448, 0.5705], ["Si", 0.0593, 0.5643, 0.6103], ["Si", 0.2038, 0.2241, 0.7046], ["O", 0.9134, 0.7196, 0.6852], ["O", 0.2192, 0.8155, 0.5555], ["O", 0.386, 0.4277, 0.6025], ["O", 0.0297, 0.8374, 0.7573], ["O", 0.9352, 0.4887, 0.6374], ["O", 0.5499, 0.8458, 0.4282], ["O", 0.2633, 0.0303, 0.9567], ["O", 0.3475, 0.6556, 0.5038], ["O", 0.0295, 0.3399, 0.4283], ["O", 0.7229, 0.3112, 0.9081], ["Si", 0.4651, 0.8442, 0.7712], ["O", 0.8397, 0.9459, 0.4281], ["O", 0.7448, 0.7776, 0.9779], ["O", 0.5595, 0.1394, 0.4512], ["Si", 0.1816, 0.7766, 0.7459], ["O", 0.1529, 0.5569, 0.9773], ["Si", 0.4285, 0.4382, 0.8176], ["Y", 0.7311, 0.6059, 0.8327], ["O", 0.4619, 0.975, 0.6146], ["O", 0.3275, 0.3962, 0.5209], ["O", 0.5576, 0.2047, 0.5599], ["O", 0.1525, 0.8961, 0.6303], ["O", 0.4723, 0.469, 0.4552], ["O", 0.2977, 0.191, 0.4519], ["O", 0.7544, 0.5349, 0.9567], ["O", 0.2965, 0.7957, 0.7825], ["O", 0.0046, 0.7053, 0.5905], ["Y", 0.4581, 0.2015, 0.7594], ["O", 0.958, 0.123, 0.9771], ["O", 0.827, 0.1911, 0.579], ["O", 0.1148, 0.0348, 0.4293], ["O", 0.5892, 0.7617, 0.6345], ["O", 0.4833, 0.0013, 0.7818], ["Y", 0.4277, 0.1502, 0.5023], ["O", 0.455, 0.8683, 0.9593], ["O", 0.5424, 0.3425, 0.9762], ["O", 0.0492, 0.844, 0.9784], ["Si", 0.9751, 0.7908, 0.8055], ["O", 0.4476, 0.445, 0.7666], ["Y", 0.0073, 0.9232, 0.6823], ["Si", 0.8669, 0.5667, 0.6794], ["O", 0.5474, 0.7195, 0.7927], ["O", 0.2617, 0.2144, 0.5756], ["Si", 0.6852, 0.2851, 0.5795], ["Si", 0.8428, 0.0284, 0.5917], ["Y", 0.5674, 0.5988, 0.7319], ["O", 0.0567, 0.1576, 0.6915], ["O", 0.9606, 0.6539, 0.4281], ["Si", 0.5711, 0.8648, 0.5954], ["O", 0.2502, 0.7547, 0.4276], ["O", 0.7689, 0.2595, 0.4284], ["O", 0.4425, 0.2717, 0.8251], ["O", 0.4065, 0.5844, 0.6789], ["Si", 0.8212, 0.376, 0.7533], ["Y", 0.1196, 0.44, 0.7803], ["Y", 0.3718, 0.8321, 0.6613], ["O", 0.8144, 0.7937, 0.8102], ["Si", 0.0932, 0.8497, 0.5853], ["O", 0.2174, 0.4831, 0.4505], ["Y", 0.2252, 0.7248, 0.8494], ["Y", 0.5215, 0.2833, 0.8926], ["O", 0.4897, 0.7597, 0.5638], ["O", 0.9188, 0.4482, 0.7143], ["O", 0.2162, 0.8729, 0.7074], ["O", 0.7295, 0.5006, 0.7714], ["O", 0.2294, 0.2443, 0.7541], ["O", 0.4558, 0.6215, 0.9775]]}, "structure_after_r2scan": {"lattice_angstrom": [[8.708, 4.354, 0.0], [-4.354, 8.708, 0.0], [0.0, 0.0, 32.246]], "sites_fractional": [["Si", 0.9812, 0.9939, 0.4017], ["Si", 0.2597, 0.1052, 0.4106], ["Si", 0.1712, 0.4008, 0.4074], ["Si", 0.5366, 0.5089, 0.4097], ["Si", 0.3997, 0.8037, 0.4042], ["Si", 0.6947, 0.8988, 0.4033], ["Si", 0.6234, 0.1981, 0.41], ["Si", 0.8989, 0.2992, 0.3995], ["Si", 0.819, 0.606, 0.4015], ["Si", 0.1042, 0.7027, 0.4026], ["C", 0.242, 0.2551, 0.3736], ["C", 0.345, 0.9595, 0.3746], ["C", 0.4541, 0.6466, 0.374], ["C", 0.5529, 0.3491, 0.3762], ["C", 0.649, 0.0519, 0.3716], ["C", 0.7525, 0.7519, 0.37], ["C", 0.8543, 0.4528, 0.3685], ["C", 0.9453, 0.1468, 0.3685], ["C", 0.0468, 0.8487, 0.3697], ["C", 0.1496, 0.5497, 0.3709], ["Si", 0.0984, 0.2003, 0.3373], ["Si", 0.1996, 0.9024, 0.3383], ["Si", 0.303, 0.5972, 0.3388], ["Si", 0.3991, 0.3006, 0.3408], ["Si", 0.4966, 0.0042, 0.3393], ["Si", 0.6008, 0.6994, 0.3379], ["Si", 0.6994, 0.4, 0.3381], ["Si", 0.796, 0.0988, 0.3366], ["Si", 0.8997, 0.8001, 0.3364], ["Si", 0.0027, 0.5009, 0.3362], ["C", 0.15, 0.05, 0.3038], ["C", 0.45, 0.15, 0.3038], ["C", 0.35, 0.45, 0.3038], ["C", 0.65, 0.55, 0.3038], ["C", 0.55, 0.85, 0.3038], ["C", 0.85, 0.95, 0.3038], ["C", 0.75, 0.25, 0.3038], ["C", 0.05, 0.35, 0.3038], ["C", 0.95, 0.65, 0.3038], ["C", 0.25, 0.75, 0.3038], ["Si", 0.0, 0.0, 0.2701], ["Si", 0.3, 0.1, 0.2701], ["Si", 0.2, 0.4, 0.2701], ["Si", 0.5, 0.5, 0.2701], ["Si", 0.4, 0.8, 0.2701], ["Si", 0.7, 0.9, 0.2701], ["Si", 0.6, 0.2, 0.2701], ["Si", 0.9, 0.3, 0.2701], ["Si", 0.8, 0.6, 0.2701], ["Si", 0.1, 0.7, 0.2701], ["C", 0.25, 0.25, 0.2363], ["C", 0.35, 0.95, 0.2363], ["C", 0.45, 0.65, 0.2363], ["C", 0.55, 0.35, 0.2363], ["C", 0.65, 0.05, 0.2363], ["C", 0.75, 0.75, 0.2363], ["C", 0.85, 0.45, 0.2363], ["C", 0.95, 0.15, 0.2363], ["C", 0.05, 0.85, 0.2363], ["C", 0.15, 0.55, 0.2363], ["Si", 0.1, 0.2, 0.2025], ["Si", 0.2, 0.9, 0.2025], ["Si", 0.3, 0.6, 0.2025], ["Si", 0.4, 0.3, 0.2025], ["Si", 0.5, 1.0, 0.2025], ["Si", 0.6, 0.7, 0.2025], ["Si", 0.7, 0.4, 0.2025], ["Si", 0.8, 0.1, 0.2025], ["Si", 0.9, 0.8, 0.2025], ["Si", 1.0, 0.5, 0.2025], ["C", 0.15, 0.05, 0.1688], ["C", 0.45, 0.15, 0.1688], ["C", 0.35, 0.45, 0.1688], ["C", 0.65, 0.55, 0.1688], ["C", 0.55, 0.85, 0.1688], ["C", 0.85, 0.95, 0.1688], ["C", 0.75, 0.25, 0.1688], ["C", 0.05, 0.35, 0.1688], ["C", 0.95, 0.65, 0.1688], ["C", 0.25, 0.75, 0.1688], ["Si", 0.0, 0.0, 0.135], ["Si", 0.3, 0.1, 0.135], ["Si", 0.2, 0.4, 0.135], ["Si", 0.5, 0.5, 0.135], ["Si", 0.4, 0.8, 0.135], ["Si", 0.7, 0.9, 0.135], ["Si", 0.6, 0.2, 0.135], ["Si", 0.9, 0.3, 0.135], ["Si", 0.8, 0.6, 0.135], ["Si", 0.1, 0.7, 0.135], ["C", 0.25, 0.25, 0.1013], ["C", 0.35, 0.95, 0.1013], ["C", 0.45, 0.65, 0.1013], ["C", 0.55, 0.35, 0.1013], ["C", 0.65, 0.05, 0.1013], ["C", 0.75, 0.75, 0.1013], ["C", 0.85, 0.45, 0.1013], ["C", 0.95, 0.15, 0.1013], ["C", 0.05, 0.85, 0.1013], ["C", 0.15, 0.55, 0.1013], ["Si", 0.1002, 0.1995, 0.068], ["Si", 0.2046, 0.9006, 0.0667], ["Si", 0.3016, 0.6008, 0.068], ["Si", 0.3984, 0.2978, 0.0681], ["Si", 0.4961, 0.998, 0.0671], ["Si", 0.6006, 0.699, 0.0687], ["Si", 0.7049, 0.4004, 0.067], ["Si", 0.8024, 0.1008, 0.0677], ["Si", 0.8989, 0.7981, 0.0678], ["Si", 0.996, 0.4985, 0.0666], ["C", 0.1519, 0.051, 0.0336], ["C", 0.4438, 0.1481, 0.0317], ["C", 0.35, 0.4486, 0.0355], ["C", 0.6515, 0.55, 0.034], ["C", 0.5503, 0.8467, 0.035], ["C", 0.8511, 0.9491, 0.0354], ["C", 0.7575, 0.2528, 0.0311], ["C", 0.0494, 0.348, 0.0332], ["C", 0.9444, 0.6476, 0.0314], ["C", 0.257, 0.7502, 0.0316], ["Si", 0.0041, 0.9856, 0.0026], ["Si", 0.2821, 0.1247, 0.9968], ["Si", 0.1973, 0.4126, 0.0025], ["Si", 0.5031, 0.4866, 0.0037], ["Si", 0.421, 0.7713, 0.9985], ["Si", 0.6971, 0.9107, 0.0034], ["Si", 0.6016, 0.1963, 0.003], ["Si", 0.9209, 0.2732, 0.9957], ["Si", 0.7825, 0.6251, 0.9973], ["Si", 0.1008, 0.6994, 0.0016], ["O", 0.6292, 0.2515, 0.6411], ["O", 0.259, 0.471, 0.8348], ["Si", 0.3788, 0.9587, 0.9231], ["Y", 0.8332, 0.2139, 0.6747], ["Si", 0.2747, 0.367, 0.5683], ["O", 0.2479, 0.279, 0.9756], ["O", 0.9749, 0.935, 0.582], ["Y", 0.4087, 0.1757, 0.6222], ["O", 0.6856, 0.5614, 0.4282], ["O", 0.3759, 0.9325, 0.5083], ["O", 0.0456, 0.8138, 0.8462], ["O", 0.8877, 0.5284, 0.882], ["O", 0.0635, 0.6202, 0.7905], ["O", 0.1977, 0.5698, 0.6511], ["O", 0.333, 0.0795, 0.6888], ["O", 0.2032, 0.538, 0.7338], ["Si", 0.337, 0.5067, 0.4828], ["O", 0.9408, 0.3577, 0.9522], ["O", 0.5143, 0.4889, 0.8611], ["O", 0.7152, 0.5117, 0.6848], ["Y", 0.5729, 0.5115, 0.6275], ["O", 0.4846, 0.7792, 0.7289], ["O", 0.4822, 0.0718, 0.9058], ["Si", 0.3513, 0.7931, 0.5313], ["O", 0.1304, 0.444, 0.5807], ["O", 0.3137, 0.8581, 0.889], ["O", 0.7077, 0.9021, 0.5882], ["O", 0.8469, 0.9937, 0.6547], ["O", 0.2309, 0.3238, 0.6807], ["O", 0.652, 0.0551, 0.9789], ["Si", 0.2689, 0.486, 0.6888], ["O", 0.9334, 0.2874, 0.7943], ["O", 0.7185, 0.2285, 0.7387], ["Si", 0.8366, 0.436, 0.9205], ["O", 0.7099, 0.4151, 0.5838], ["Si", 0.0732, 0.5356, 0.6185], ["Si", 0.2099, 0.1777, 0.7067], ["O", 0.9309, 0.6767, 0.6986], ["O", 0.2165, 0.8035, 0.562], ["O", 0.3906, 0.4095, 0.6028], ["O", 0.0399, 0.8399, 0.7629], ["O", 0.9526, 0.4569, 0.6467], ["O", 0.5497, 0.847, 0.4271], ["O", 0.2703, 0.0374, 0.9542], ["O", 0.3303, 0.6548, 0.5044], ["O", 0.0298, 0.3394, 0.4271], ["O", 0.7276, 0.3275, 0.902], ["Si", 0.4532, 0.8103, 0.778], ["O", 0.84, 0.9463, 0.4271], ["O", 0.7431, 0.7764, 0.977], ["O", 0.5636, 0.1403, 0.4523], ["Si", 0.1662, 0.7066, 0.7545], ["O", 0.1517, 0.5559, 0.9768], ["Si", 0.4165, 0.4204, 0.8263], ["Y", 0.7159, 0.5877, 0.8412], ["O", 0.4557, 0.9612, 0.6165], ["O", 0.3306, 0.3951, 0.5212], ["O", 0.5601, 0.183, 0.5655], ["O", 0.1586, 0.8809, 0.6388], ["O", 0.4724, 0.4786, 0.4559], ["O", 0.3043, 0.1824, 0.4519], ["O", 0.7655, 0.5372, 0.955], ["O", 0.2919, 0.7511, 0.788], ["O", 0.0161, 0.682, 0.6031], ["Y", 0.4716, 0.1785, 0.7724], ["O", 0.9577, 0.1203, 0.9764], ["O", 0.8224, 0.1586, 0.5949], ["O", 0.115, 0.0356, 0.4282], ["O", 0.553, 0.7351, 0.6375], ["O", 0.4671, 0.9702, 0.7871], ["Y", 0.429, 0.143, 0.5031], ["O", 0.4483, 0.8592, 0.9574], ["O", 0.5459, 0.34, 0.9758], ["O", 0.0517, 0.8428, 0.9775], ["Si", 0.9721, 0.7671, 0.8046], ["O", 0.4487, 0.4231, 0.7766], ["Y", 0.0131, 0.8855, 0.6929], ["Si", 0.88, 0.5278, 0.6886], ["O", 0.544, 0.6952, 0.8012], ["O", 0.2653, 0.2026, 0.5723], ["Si", 0.6821, 0.2559, 0.59], ["Si", 0.8373, 0.9919, 0.6036], ["Y", 0.5736, 0.5688, 0.7397], ["O", 0.0542, 0.1238, 0.6992], ["O", 0.9601, 0.6537, 0.4269], ["Si", 0.5561, 0.8426, 0.5985], ["O", 0.2501, 0.7532, 0.4261], ["O", 0.7695, 0.2595, 0.4274], ["O", 0.4353, 0.2545, 0.835], ["O", 0.4317, 0.5093, 0.688], ["Si", 0.818, 0.3387, 0.7631], ["Y", 0.1223, 0.3903, 0.7853], ["Y", 0.3702, 0.8477, 0.6718], ["O", 0.813, 0.7453, 0.8055], ["Si", 0.0971, 0.8285, 0.5948], ["O", 0.218, 0.4772, 0.4504], ["Y", 0.2224, 0.7021, 0.8568], ["Y", 0.5226, 0.28, 0.9023], ["O", 0.4876, 0.7586, 0.5607], ["O", 0.9166, 0.4015, 0.723], ["O", 0.207, 0.7821, 0.7116], ["O", 0.7297, 0.4643, 0.7821], ["O", 0.2468, 0.2176, 0.7547], ["O", 0.4556, 0.6186, 0.9766]]}, "definitions": "The barrier for holes is the channel's valence edge less the insulator's, and that for electrons is the insulator's conduction edge less the channel's. By our own rule, the glass's valence edge passes over one filled level for every 20 anions, which in oxides usually puts it 0.2 to 0.7 eV under the highest, and with nitrogen can put it further. Its conduction edge passes over up to as many empty levels that are spread over fewer than ten atoms.", "run_times": ["r²SCAN and HSE06 on the channel's crystal in our DFT code (8 atoms): 9 s on 16 vCPUs (AMD EPYC).", "melt, quench and vibrations of the glass with PET-MAD, 6 runs (112 atoms): 1,840 to 2,457 s each on 4 vCPUs (AMD EPYC).", "r²SCAN relaxation of the glass in our DFT code, 6 runs (112 atoms): 93 to 392 s each on 16 vCPUs (AMD EPYC, Intel Xeon).", "levels of the glass in our DFT code, once with HSE06 and twice with dielectric-dependent PBE0, 6 runs (112 atoms): 180 to 493 s each on 16 vCPUs (AMD EPYC, Intel Xeon).", "melt and quench of the insulator on the channel with PET-MAD, 10 runs (234 atoms): 1,128 to 1,567 s each on 16 vCPUs (AMD EPYC).", "r²SCAN relaxation of the stack in our DFT code, 10 runs (234 atoms): 71 to 448 s each on 16 vCPUs (AMD EPYC, Intel Xeon)."]}